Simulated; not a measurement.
{"formula": "ThPa2O6", "space_group": "P-3m1", "property": "electric field gradients and quadrupole couplings", "method": {"name": "r²SCAN", "program": "dft", "known_error": "In our tests on 74 crystals, none a known magnet or with a U, 83 quadrupole couplings lay typically 10% from the measured ones, but small ones can be far off, and in four salts with nearly degenerate d orbitals Fe's Mössbauer splittings were mostly 1.6 to 3 times too large."}, "notes": ["The gradients are for atoms at rest. Vzz is the tensor's principal value of largest size. A coupling is the size of eQVzz/h, for the isotope's tabulated quadrupole moment Q (Stone, IAEA, INDC(NDS)-0833, 2021). A site's number counts its element's sites in the structure's order.", "Spin–orbit coupling is left out, which can move the gradients at and beside Th and Pa. In our tests it moved some heavy elements' by next to nothing, and Bi's in Bi₂Se₃ by over half.", "We haven't compared a gradient at Th with measurement, so the known error doesn't cover it.", "The gradients are those of the magnetic state, whose order, uneven filling of the orbitals or slight distortion can give a site a gradient or an asymmetry that the structure's symmetry forbids. Where it makes a site's atoms differ, the largest is given. An NQR line leaves out the hyperfine field of that order, which would split it.", "The remaining notes are on the crystal's structure and ground state.", "Few compounds of Pa have been made, so a missing competing phase is likelier than usual.", "A partly filled 5f shell has several states in r²SCAN, and a calculation can end in one that is up to 0.1 eV per atom above the lowest, with another gap and another ranking of the magnetic orders.", "r²SCAN can give a metal moments that are too large, or that the real one lacks, and can choose the wrong order."], "caution": "Some of these results are doubtful; see the notes after them.", "structure": {"cell": {"a": 3.894, "c": 9.544}, "sites": [["Th", "1a", 0, 0, 0], ["Pa", "2d", "1/3", "2/3", 0.336], ["O", "2c", 0, 0, 0.2564], ["O", "2d", "1/3", "2/3", 0.0883], ["O", "2d", "1/3", "2/3", 0.5804]], "relaxed_in": "r²SCAN", "starting_structure": "a calculated one from the Alexandria database"}, "values": {"sites": {"Th": {"Vzz_1e21_V_per_m2": 5.16, "asymmetry": 0.0, "isotope": "229Th", "quadrupole_coupling_size_MHz": 388, "highest_NQR_line_MHz": 116}, "Pa": {"Vzz_1e21_V_per_m2": null}, "O1": {"Vzz_1e21_V_per_m2": -0.55, "asymmetry": 0.0, "Vzz_axis": "along c (towards a neighbouring Th)", "isotope": "17O", "quadrupole_coupling_size_MHz": 0.343, "highest_NQR_line_MHz": 0.103}, "O2": {"Vzz_1e21_V_per_m2": 0.49, "asymmetry": 0.0, "Vzz_axis": "along c (towards a neighbouring Pa)", "isotope": "17O", "quadrupole_coupling_size_MHz": 0.302, "highest_NQR_line_MHz": 0.091}, "O3": {"Vzz_1e21_V_per_m2": -0.11, "asymmetry": 0.0, "Vzz_axis": "along c (towards a neighbouring Pa)", "isotope": "17O", "quadrupole_coupling_size_MHz": 0.067, "highest_NQR_line_MHz": 0.02}}}, "ground_state": {"method": "r²SCAN", "program": "dft", "energy_above_hull_meV_per_atom": 15, "magnetic_order": "ferromagnetic", "kind_of_order_is_decided_in_this_method": false}, "notes_on_the_results": {"notes": ["In 10²¹ V/m², Vzz comes out as −5.07 (asymmetry 0.00) at Pa. That isn't given as a value, since the f shell may be partly filled, and this calculation can't be relied on for which of its orbitals are filled.", "By Löwdin's projections, O1's p orbital along the axis of Vzz holds 1.62 electrons, and the two across it 1.61 each on average; O2's p orbital along the axis of Vzz holds 1.62 electrons, and the two across it 1.62 each on average; O3's p orbital along the axis of Vzz holds 1.60 electrons, and the two across it 1.60 each on average. These counts move charge from anions to cations, so they compare only between sites with like neighbours, and to about 0.03 electron. In our tests an imbalance of under 0.2 electron followed the gradient poorly.", "At Th, a coarser mesh of k-points may change the gradient by up to a quarter, or by 0.04 × 10²¹ V/m² where it is small.", "The remaining notes are on the crystal's structure and ground state.", "The ground state's moments on protactinium are the spins alone, without the orbital moments that spin–orbit coupling brings. The real moments on protactinium, and their order, may be quite different, or they may vanish.", "The magnetic order is undecided, since the lowest states are too close to rank with confidence.", "r²SCAN puts the filled 5f levels of protactinium too high and the empty ones too low, which can close a gap, and then makes its magnetic order unreliable. Such salts are usually insulators, so the real crystal may well have a gap.", "Spin–orbit coupling takes the ground state's density of states at the Fermi level from 0.26 to 0.61 per eV per atom. So large a change may come from a sharp peak, and is then unreliable."]}, "run_times": {"this_property": ["r²SCAN single point with electric field gradients, 2 runs (9 atoms, spin-polarised): 43 s (1,792 k-points) and 74 s (3,087 k-points) on 16 vCPUs (Intel Xeon).", "r²SCAN single point (9 atoms, 1,536 k-points, spin-polarised): 48 s on 16 vCPUs (Intel Xeon).", "Together these used 44 vCPU-minutes."]}}